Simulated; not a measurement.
{"formula": "Y2Ni4RuGa3", "space_group": "P-4m2", "property": "relaxed structure and formation energy", "method": {"name": "r²SCAN", "program": "dft", "known_error": "On magnetic metals in our tests, it missed measured formation enthalpies by 0.08 eV per atom and volumes by 2% on average. Its competing phases and elements may have used any of our builds. Put on one zero, their energies agreed within 0.13 meV per atom in nine of ten, but about one magnetic run in fifty ended in another state."}, "notes": ["A learned potential took the relaxation's first steps, and DFT finished it. No distortion of lower symmetry was looked for, except any that an order of spins or orbitals brings, so the crystal may be unstable against one.", "The hull is built from a list of measured and predicted phases of these elements, in the same method. Most of those were relaxed by a learned potential and then loosely by DFT, which in a few left the potential's cell as it was.", "In our tests the cohesive energies of 22 transition metals missed by 0.4 eV per atom on average, and a compound carries its elements' errors in proportion.", "The states at the Fermi level are averaged over about 0.1 eV.", "A label such as Ni1 counts that element's sites, in the structure's order.", "Our list of phases has no other structure of this formula, so none was compared."], "caution": "Some of these results are doubtful; see the notes after them.", "structure": {"cell": {"a": 3.914, "c": 10.287}, "sites": [["Y", "2g", 0, 0.5, 0.2516], ["Ni", "1a", 0, 0, 0], ["Ni", "1b", 0.5, 0.5, 0], ["Ni", "2g", 0, 0.5, 0.6392], ["Ru", "1c", 0.5, 0.5, 0.5], ["Ga", "1d", 0, 0, 0.5], ["Ga", "2g", 0, 0.5, 0.8701]], "relaxed_in": "r²SCAN", "before_relaxation": {"source": "a calculated one from the Alexandria database", "space_group": "P-4m2", "cell": {"a": 3.907, "c": 10.591}, "sites": [["Y", "2g", 0, 0.5, 0.256], ["Ni", "1a", 0, 0, 0], ["Ni", "1b", 0.5, 0.5, 0], ["Ni", "2g", 0, 0.5, 0.6433], ["Ru", "1c", 0.5, 0.5, 0.5], ["Ga", "1d", 0, 0, 0.5], ["Ga", "2g", 0, 0.5, 0.8688]]}}, "values": {"formation_energy_eV_per_atom": -0.497, "energy_above_hull_meV_per_atom": 49, "cohesive_energy_eV_per_atom": 4.66, "band_gap_eV": 0.0, "states_at_fermi_level_per_eV_per_atom": 0.59, "unenhanced_sommerfeld_coefficient_mJ_per_K2_per_mol_of_atoms": 1.39, "density_g_per_cm3": 7.62, "volume_Å3_per_atom": 15.76, "magnetic_order": "ferrimagnetic", "kind_of_order_is_decided_in_this_method": false, "net_moment_μB_per_formula_unit": 0.01, "dimensions_of_bonding": 3, "is_polar": false, "nearest_neighbours_Å": {"Ni–Ga": 2.37, "Ni–Ru": 2.42, "Y–Ni": 2.99}, "neighbours": {"Y": "8 Ni (4 at 2.99 and 4 at 3.24 Å), 6 Ga (4 at 3.04 and 2 at 3.22 Å) and 2 Ru at 3.22 Å", "Ni1 and Ni2": "4 Ga at 2.37 Å, 4 Ni at 2.77 Å and 4 Y at 3.24 Å [distorted cuboctahedron]", "Ni3": "3 Ga (1 at 2.38 and 2 at 2.42 Å), 2 Ru at 2.42 Å and 4 Y at 2.99 Å", "Ru": "4 Ni at 2.42 Å, 4 Ga at 2.77 Å and 4 Y at 3.22 Å [distorted cuboctahedron]", "Ga1": "4 Ni at 2.42 Å, 4 Ru at 2.77 Å and 4 Y at 3.22 Å [distorted cuboctahedron]", "Ga2": "5 Ni (4 at 2.37 and 1 at 2.38 Å) and 4 Y at 3.04 Å"}, "shortest_distances_of_other_pairs_Å": {"Ga–Ga": 3.85, "Y–Y": 3.91, "Ru–Ru": 3.91}, "lowest_mixture_of_other_formulas": [{"formula": "YNi3Ga2", "space_group": "P-62m", "share_of_atoms": 0.6, "formation_energy_eV_per_atom": -0.566, "structure_is_by_analogy": true}, {"formula": "YRuGa", "space_group": "Pnma", "share_of_atoms": 0.225, "formation_energy_eV_per_atom": -0.606, "structure_is_from": "OQMD"}, {"formula": "YNi4Ga", "space_group": "Cmmm", "share_of_atoms": 0.15, "formation_energy_eV_per_atom": -0.466, "structure_is_by_analogy": true}, {"formula": "Ru", "share_of_atoms": 0.025}], "energy_above_that_mixture_meV_per_atom": 49}, "notes_on_the_results": {"notes": ["Another order lies about as low in the rougher runs, and the net moment is small, so the kind of order isn't decided.", "The formation energy is relative to hcp Y (ferromagnetic in r²SCAN, unlike the real metal; the moments lower that metal by about 40 meV per Y atom), ferromagnetic fcc Ni, hcp Ru and α-Ga.", "The YNi₃Ga₂ in the mixture lies 14 meV per atom below a measured form, which is in space group P6/mmm (COD 1523637).", "DFT often gives a metal weak moments that the real one lacks, so this one's may not be real."]}, "run_times": {"relaxation_and_ground_state": ["The learned potential PET-OMat, first guess at the structure, which DFT may not use (10 atoms): 7 s on 4 vCPUs (Intel Xeon).", "r²SCAN single point, 8 runs (10 atoms): from 14 s (196 k-points, light settings) to 32 s (256 k-points, spin-polarised, light settings) on 4 vCPUs (AMD EPYC), summing to 3.4 min.", "r²SCAN single point, 12 runs (spin-polarised): from 20 s (10 atoms, 588 k-points) to 88 s (20 atoms, 324 k-points) on 16 vCPUs (AMD EPYC), summing to 9.2 min.", "r²SCAN relaxation, 2 runs (10 atoms, 256 k-points, spin-polarised, 6 steps): 30 to 32 s each on 16 vCPUs (AMD EPYC).", "r²SCAN single point with band energies (10 atoms, 648 k-points, bands at 149 k-points, spin-polarised): 26 s on 16 vCPUs (AMD EPYC).", "Together these used 3.1 vCPU-hours."]}}